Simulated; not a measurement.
{"what": "The passage of one V atom through monolayer 1H-MoSe₂ with a vacancy of one Mo and three of its Se neighbours (cut from the upper face).", "series": ["Metals through monolayer 1H-MoSe₂ with a vacancy of one Mo and three of its Se neighbours (cut from the upper face) (the metal changes)", "V through openings in monolayer 1H-MoSe₂ (the opening changes)"], "method": "Plane-wave PAW DFT in our DFT code, with a smooth cutoff about 450 eV, Gaussian smearing of 0.01 eV, a dipole correction and a search for lower electronic states at each minimum and top. Structures, and every value that names no other method, are from r²SCAN+rVV10 on Γ alone, at its own lattice constant. The values of HSE06+rVV10, rev-vdW-DF2, RPBE are single points at those structures, and not their own minima or saddles. HSE06's rVV10 has our DFT code's own fitted damping. RPBE has no dispersion. Each value under energies includes the change that r²SCAN+rVV10 gave on a Γ-centred 3×3 k-mesh. The periodic cell is neutral, with one guest, and the sheet free-standing, with no substrate, metal film or field. Energies are static, with no zero-point or thermal terms, and with collinear spin and no spin–orbit coupling.", "search": "The learned potential PET-MAD-S 1.6 proposed the structures: it dropped the atom on up to ten spots of each face (or of one, where they're alike) and put it at 16 random places in the sheet, all within 2.5 Å of the defect's middle, and relaxed 12 ways through, of which 1 had its minima relaxed in DFT. The minima and tops given here were then relaxed in r²SCAN+rVV10, with every atom free and the cell fixed, the tops by a climbing elastic band. The atom was also dropped into the widest channel in r²SCAN+rVV10 itself. The path is the lowest over all those hops, which may be joined through copies by symmetry. Hops that looked far lower than the highest weren't climbed. No path was tried on which the atom stays behind in place of one of the sheet's, so a lower route may exist. The landings and the path were chosen on the coarser k-mesh. In choosing the deepest minimum, one more within 0.15 eV of the lowest was also compared on the finer one.", "lab_check": "The barriers are unchecked, as we found no measured one for a metal's passage through a known opening. Against related measurements, mostly on supported sheets or bulk crystals, r²SCAN+rVV10 missed two of our marks. Taking a top under the free atom's energy plus 0.3 eV as passable, it gave 4 of 5 reported outcomes (3 of them inferred with DFT's help), but not the only one that was blocked, Au at bilayer silica. For K on graphene it gave a binding 46% (0.46 eV) stronger, and a height just over 7% lower, than those on graphite, against marks of 25% and 7%. It met our marks on 6 bond lengths in graphene's holes (1.2% off on average; 4 are EXAFS fits of N-doped carbon powders) and on adatoms' sites and magnetism (5 of 6 right, but not Co's site).", "known_errors": "The search can miss a lower path or minimum. A second one, with other random starts and twice the effort, moved 5 of 58 random cases' barriers by over 0.1 eV: one down by 0.4 eV (53%), and four up by 8 to 14%. Another learned potential led DFT to a barrier over 0.1 eV lower in 2 of 27 (by 4 to 5%), and to such a deeper minimum in 1 of 28 (by 7% of its binding). Cells about twice as large moved 10 barriers by 0.05 eV on average (1.5% of their mean, but 45% of the smallest), and their binding energies by up to 7%, though the cases that depend most on the k-mesh weren't among them. In 4 cases VASP, on the same structures, differed by up to 0.02 eV in the barrier (at most 8%) and up to 0.13 eV in the binding energy (29% of that one).", "definitions": "A minimum counts if the guest has pulled none of the sheet's atoms from its place and lies within 3.3 Å of the defect's axis, or else only where no other was found. A landing is the lowest such one that an atom dropped from that side relaxed into, which can lie within the sheet, or at which the proposed paths stopped at over 2.2 Å from the middle on that side, if the way from there has the same top. A barrier is the path's top over that landing, so it leaves out the energy to get away again afterwards. The binding energy is the free atom's and the empty sheet's, less that of the deepest minimum that counts, which needn't lie on the path. A height is over the sheet's middle plane, as that lies about the atom. The solid metal is bcc V.", "empty_sheet": {"cell": "Mo26Se51", "unstrained_lattice_constant_A": 3.304, "faces_are_alike": false, "widest_straight_channel_radius_to_the_nuclei_A": 1.8, "cell_moment_muB": {"r²SCAN+rVV10": 0.0, "HSE06+rVV10": 0.0, "rev-vdW-DF2": 0.0, "RPBE": 0.0}, "highest_filled_and_lowest_empty_level_from_the_upper_vacuum_eV": {"r²SCAN+rVV10": [-5.38, -4.5], "HSE06+rVV10": [-5.7, -4.41]}, "about": "This is the lowest form that was found from starts near the plain cut. One whose atoms have hopped to other sites could be lower.", "largest_move_as_the_opening_relaxed_A": 2.61, "rebuilt": "Its lowest form that was found, which is used here, has moved one Se from a height of -1.7 to 0.9 Å."}, "free_atom_moment_muB": {"r²SCAN+rVV10": 5.0, "HSE06+rVV10": 5.0, "rev-vdW-DF2": 5.0, "RPBE": 5.0}, "outcome": "In r²SCAN+rVV10 the opening holds the atom 3.9 eV more tightly than the perfect sheet does, so getting away costs more than passing.", "energies": {"binding_energy_eV": {"r²SCAN+rVV10": 5.88, "HSE06+rVV10": 5.35, "rev-vdW-DF2": 6.3, "RPBE": 5.64}, "top_over_the_free_atom_eV": {"HSE06+rVV10": -4.59, "rev-vdW-DF2": -5.53, "RPBE": -4.84}, "deepest_minimum_over_the_solid_metal_eV": {"r²SCAN+rVV10": -0.97}, "deepest_minimum_over_an_adatom_on_the_perfect_sheet_eV": {"r²SCAN+rVV10": -3.9, "HSE06+rVV10": -3.75, "rev-vdW-DF2": -4.14, "RPBE": -4.08}, "top_over_an_adatom_on_the_perfect_sheet_eV": {"HSE06+rVV10": -2.98, "rev-vdW-DF2": -3.37, "RPBE": -3.28}}, "landing_from_above": {"height_A": 0.21, "nearest_neighbours_A": {"Se": [2.43, 2.43, 2.47, 2.75], "Mo": [2.65, 2.65]}, "guest_hirshfeld_moment_muB": 1.02, "guest_bader_charge_e": 1.09, "largest_move_of_a_sheet_atom_A": 0.41, "cell_moment_muB": {"r²SCAN+rVV10": 1.0, "HSE06+rVV10": 1.0, "rev-vdW-DF2": 1.0, "RPBE": 1.0}, "highest_filled_and_lowest_empty_level_from_the_upper_vacuum_eV": {"r²SCAN+rVV10": [-5.38, -4.82], "HSE06+rVV10": [-5.7, -4.62]}}, "landing_from_below": {"height_A": -0.47, "nearest_neighbours_A": {"Se": [2.43, 2.43, 2.47, 2.75], "Mo": [2.65, 2.65]}, "guest_hirshfeld_moment_muB": 1.03, "guest_bader_charge_e": 1.08, "largest_move_of_a_sheet_atom_A": 2.92, "cell_moment_muB": {"r²SCAN+rVV10": 1.0, "HSE06+rVV10": 1.0, "rev-vdW-DF2": 1.0, "RPBE": 1.0}, "highest_filled_and_lowest_empty_level_from_the_upper_vacuum_eV": {"r²SCAN+rVV10": [-5.4, -4.84], "HSE06+rVV10": [-5.71, -4.64]}}, "path": {"about": "From above to below, in r²SCAN+rVV10, without the finer mesh. Energies count from the landing from above, and the images' include the smearing's entropy.", "steps": [{"minimum_eV": 0.0, "height_A": 0.21, "nearest_neighbours_A": {"Se": [2.43, 2.43, 2.47, 2.75], "Mo": [2.65, 2.65]}}, {"hop": "climbed", "top_eV": 0.19, "images_height_A": [0.21, 0.14, 0.04, -0.04, -0.12], "images_eV": [0.0, 0.05, 0.19, 0.12, 0.1], "images_cell_moment_muB": [1.0, 1.0, 1.0, 1.0, 1.0]}, {"minimum_eV": 0.1, "height_A": -0.12, "nearest_neighbours_A": {"Se": [2.38, 2.38, 2.42], "Mo": [2.9, 2.9, 3.25, 3.25]}}, {"hop": "climbed", "top_eV": 0.8, "images_height_A": [-0.12, -0.59, -0.73, -0.29, -0.05], "images_eV": [0.1, 0.44, 0.8, 0.5, 0.5], "images_cell_moment_muB": [1.0, 1.0, 1.0, 1.0, 1.0]}, {"minimum_eV": 0.5, "height_A": -0.05, "nearest_neighbours_A": {"Se": [2.46, 2.48, 2.55, 2.66, 2.74], "Mo": [2.49, 2.5]}}, {"hop": "climbed", "top_eV": 0.77, "images_height_A": [-0.05, 0.28, 0.34, 0.05, -0.12], "images_eV": [0.5, 0.77, 0.53, 0.3, 0.1], "images_cell_moment_muB": [1.0, 1.0, 1.0, 1.0, 1.0]}, {"minimum_eV": 0.1, "height_A": -0.12, "nearest_neighbours_A": {"Se": [2.38, 2.38, 2.42], "Mo": [2.9, 2.9, 3.25, 3.25]}}, {"hop": "climbed", "top_eV": 0.19, "images_height_A": [-0.12, -0.21, -0.28, -0.4, -0.47], "images_eV": [0.1, 0.12, 0.19, 0.04, 0.0], "images_cell_moment_muB": [1.0, 1.0, 1.0, 1.0, 1.0]}, {"minimum_eV": 0.0, "height_A": -0.47, "nearest_neighbours_A": {"Se": [2.43, 2.43, 2.47, 2.75], "Mo": [2.65, 2.65]}}], "crosses_this_far_from_the_axis_A": 0.5}, "structures": {"about": "Cartesian positions in Å, from r²SCAN+rVV10, of the guest and of 24 of the sheet's atoms about its way.", "cell": [[14.866, 8.583, 0.0], [-14.866, 8.583, 0.0], [0.0, 0.0, 17.0]], "empty": ["Mo 3.38 0.04 -0.09", "Se 4.93 -0.96 1.61", "Se 4.98 -0.91 -1.74", "Se -3.30 1.85 1.64", "Se -3.29 1.95 -1.73", "Se 1.49 -0.78 -1.33", "Mo -1.69 2.83 -0.02", "Se 0.00 1.38 0.90", "Se -1.67 4.69 1.64", "Se -1.63 4.73 -1.67", "Mo 1.69 2.83 -0.02", "Se 3.30 1.85 1.64", "Se 3.29 1.95 -1.73", "Se 1.67 4.68 1.64", "Se 1.63 4.73 -1.67", "Mo 4.96 2.87 -0.03", "Mo -1.67 -2.89 -0.21", "Se 0.00 -3.60 1.54", "Se 0.00 -3.84 -1.81", "Mo 1.67 -2.88 -0.21", "Se 3.24 -3.75 1.56", "Se 3.32 -3.85 -1.78", "Mo -3.38 0.04 -0.09", "Se -1.49 -0.77 -1.32"], "landing_from_above": ["V 0.00 -0.85 0.13", "Mo 3.28 -0.01 -0.10", "Se 4.88 -0.98 1.59", "Se 4.94 -0.92 -1.73", "Se -3.30 1.80 1.65", "Se -3.25 1.93 -1.69", "Se 1.57 -0.84 -1.72", "Mo -1.68 2.80 0.04", "Se 0.00 1.40 1.15", "Se -1.68 4.68 1.69", "Se -1.62 4.71 -1.62", "Mo 1.68 2.80 0.04", "Se 3.30 1.80 1.65", "Se 3.25 1.93 -1.69", "Se 1.68 4.68 1.70", "Se 1.62 4.71 -1.62", "Mo 4.94 2.85 -0.02", "Mo -1.69 -2.84 -0.27", "Se 0.00 -3.20 1.55", "Se 0.00 -3.85 -1.86", "Mo 1.69 -2.84 -0.27", "Se 3.23 -3.73 1.52", "Se 3.36 -3.85 -1.84", "Mo -3.28 -0.01 -0.10", "Se -1.57 -0.84 -1.72"], "landing_from_below": ["V 0.74 0.43 -0.26", "Mo 3.31 -0.05 0.14", "Se 5.02 -0.99 1.71", "Se 4.85 -0.93 -1.65", "Se -3.30 1.85 1.56", "Se -3.21 1.96 -1.78", "Se 1.51 -0.94 1.59", "Mo -1.63 2.85 -0.03", "Se -0.06 1.78 1.59", "Se -1.68 4.74 1.60", "Se -1.59 4.72 -1.72", "Mo 1.62 2.89 0.14", "Se 3.33 1.92 1.73", "Se 2.78 1.61 -1.68", "Se 1.66 4.84 1.71", "Se 1.61 4.66 -1.65", "Mo 4.86 2.80 -0.09", "Mo -1.59 -2.86 -0.17", "Se -0.04 -3.78 1.56", "Se 0.09 -3.76 -1.78", "Mo 1.65 -2.84 -0.03", "Se 3.27 -3.82 1.60", "Se 3.29 -3.73 -1.72", "Mo -3.27 0.05 -0.17", "Se -1.21 -0.70 -1.28"]}, "run_times": ["relaxation with r²SCAN+rVV10 in our DFT code (3 atoms): 7 s on 8 vCPUs (AMD EPYC).", "starting structures, relaxed by the learned potential PET-MAD-S 1.6 (77 atoms): 65 s on 4 vCPUs (AMD EPYC).", "r²SCAN+rVV10 relaxations in our DFT code, with searches for lower electronic states, 34 runs (77 to 78 atoms): 201 to 6,374 s each on 16 vCPUs (AMD EPYC, Intel Xeon).", "a search for resting places and paths, by the learned potential PET-MAD-S 1.6 (78 atoms): 812 s on 8 vCPUs (AMD EPYC).", "r²SCAN+rVV10 climbing elastic band in our DFT code, with a search for lower electronic states at its top, 4 runs (78 atoms): 2,216 to 7,188 s each on 16 vCPUs (AMD EPYC, Intel Xeon).", "single points in our DFT code, with searches for lower electronic states, by r²SCAN+rVV10, rev-vdW-DF2, RPBE, 6 runs (1 to 78 atoms): 73 to 1,922 s each on 16 vCPUs (AMD EPYC, AMD EPYC 9755, Intel Xeon, Intel Xeon 6975P-C).", "HSE06+rVV10 single point in our DFT code, started from r²SCAN+rVV10's, with searches for lower electronic states, 3 runs (78 atoms): 78 to 160 s each on one H100.", "single points in our DFT code, with searches for lower electronic states, by r²SCAN+rVV10 (77 atoms): 3,312 s on 16 vCPUs (Intel Xeon).", "HSE06+rVV10 single point in our DFT code, started from r²SCAN+rVV10's, with searches for lower electronic states, 2 runs (1 to 77 atoms): 24 to 182 s each on one H200.", "r²SCAN+rVV10 relaxation of the solid metal in our DFT code (1 atoms): 11 s on 8 vCPUs (AMD EPYC)."]}